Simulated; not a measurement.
{"series": "Interstitial Na at the dislocations of ZnSe", "what_changes": "the dislocation", "about": "These values are gathered from the members' own records, and the series may have further members that aren't given here. A pair of members is compared in the methods that have both. The methods disagree on it if two put it in opposite orders, each by more than any stated margin, and it's otherwise too close to tell if one is within that margin. Signs are counted likewise. A percentage is null where the mean size is within the margin. Agreement between methods doesn't show that they're right.", "quantities": [{"quantity": "the binding energy at the best place found, with the Fermi level at mid-gap unless a note says otherwise, in eV (positive for attraction)", "methods_and_checks": ["Plane-wave PAW DFT, on periodic arrays of dislocations 1 to 4 nm apart. r²SCAN relaxed the structures, and the other methods are single points. This kind of calculation missed its small check against measurements. In Si, r²SCAN binds neutral O 44% and neutral B 90% more strongly than measured, and neutral Au 53% more weakly, though measurements average over sites. A weaker check of sites, mostly against images of nitride alloys, passed with 9 of 10: in eight cases in GaN, AlN and diamond (four from one experiment) r²SCAN puts the solute on the observed side of the core, as its size alone would, and in GaN it picks the dislocation that gathers more Al, but not the one that gathers more Mg. Binding energies in other hosts, and the charge levels, are unchecked."], "members": [{"member": "30° Shockley partial (Se core)", "note": "Its charge is +1 at the core and +1 in the perfect crystal. Its record lists doubts.", "r²SCAN": 1.3, "HSE06": 1.33, "dielectric-dependent r²SCAN hybrid": 1.37}, {"member": "30° Shockley partial (Zn core)", "note": "Its charge is +1 at the core and +1 in the perfect crystal. Its record lists doubts.", "r²SCAN": 0.03, "HSE06": 0.02, "dielectric-dependent r²SCAN hybrid": 0.02}, {"member": "perfect screw dislocation (glide set)", "note": "Its charge is +1 at the core and +1 in the perfect crystal. Its record lists doubts.", "r²SCAN": 0.86, "HSE06": 0.8, "dielectric-dependent r²SCAN hybrid": 0.89}], "agreement": {"margin": 0.03, "all methods": {"on_each_member's_sign": {"agree": 2, "disagree": 0, "too_close_to_tell": 1}, "on_each_pair's_order": {"agree": 3, "disagree": 0}}, "HSE06 against r²SCAN": {"on_each_member's_sign": {"agree": 2, "disagree": 0, "too_close_to_tell": 1}, "on_each_pair's_order": {"agree": 3, "disagree": 0}, "mean_difference": -0.0133, "mean_absolute_difference_as_percent_of_the_mean_size": 4.6, "mean_absolute_difference_in_changes_between_members_as_percent_of_their_mean_size": 7.1}, "dielectric-dependent r²SCAN hybrid against r²SCAN": {"on_each_member's_sign": {"agree": 2, "disagree": 0, "too_close_to_tell": 1}, "on_each_pair's_order": {"agree": 3, "disagree": 0}, "mean_difference": 0.03, "mean_absolute_difference_as_percent_of_the_mean_size": 5.0, "mean_absolute_difference_in_changes_between_members_as_percent_of_their_mean_size": 6.3}}}]}